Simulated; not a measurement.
{"formula": "Fe3Sn2Ge", "space_group": "P6/mmm", "property": "magnetocrystalline anisotropy and orbital moments", "method": {"name": "r²SCAN with spin–orbit coupling, in the projected form, by second variation, summed by tetrahedra, without the spins' canting", "program": "dft", "known_error": "On 20 ferromagnetic metals in our tests, given their measured structures and orders, it had the measured easy direction for 16 and the anisotropy constant within a factor of two for 10, but another order can reverse its sign. r²SCAN has no unique form for spins that can tilt. On 60 random magnets with small cells, in the DFT code but with smearing, older PAW data and coarser k-meshes, the spin–orbit part in its multicollinear form, which we trust less, differed from the projected form's by a median of 21%, and had the other sign for 6."}, "notes": ["The anisotropy is for 0 K, and includes the dipolar energy. We haven't tested the orbital moments against measurements.", "The remaining notes are on the crystal's structure and ground state.", "r²SCAN puts the magnetic metals Cr, Fe and Co too low in energy beside many of their compounds, so one that has been made can seem unstable, most of all where that element is among its competing phases. r²SCAN puts grey tin, the reference for Sn, about 0.1 eV per atom too far below white tin, the metal (against the real difference in Mehl et al., arXiv:2010.07168). So a metal's formation energy can be about 0.1 eV too high for each Sn atom, as our fit to measured intermetallics also finds, with a wide scatter. That changes its energy above the hull only where elemental Sn is a competing phase.", "r²SCAN can give a metal moments that are too large, or that the real one lacks, and can choose the wrong order."], "caution": "Some of these results are doubtful; see the notes after them.", "structure": {"cell": {"a": 5.122, "c": 4.573}, "sites": [["Fe", "3f", 0.5, 0, 0], ["Sn", "2d", "1/3", "2/3", 0.5], ["Ge", "1a", 0, 0, 0]], "relaxed_in": "r²SCAN", "starting_structure": "a calculated one from the Open Quantum Materials Database"}, "values": {"anisotropy_constant_MJ_per_m3": 0.074, "anisotropy_energy_meV_per_magnetic_atom": 0.016, "easy_axis": "c", "direction_is_clear_of_the_k_point_error": false, "spin_magnetisation_T": 0.81, "orbital_moments_μB": {"spins along c": {"Fe": 0.06, "Sn": 0.004, "Ge": -0.001}, "spins along a": {"Fe": 0.065, "Sn": 0.0, "Ge": 0.004}}}, "ground_state": {"method": "r²SCAN", "program": "dft", "energy_above_hull_meV_per_atom": 117, "magnetic_order": "ferromagnetic"}, "notes_on_the_results": {"notes": ["Spin–orbit coupling is added to the collinear state by second variation. In r²SCAN the spin moments within atomic spheres are Fe 2.59, Sn −0.05, Ge −0.11 μB.", "The easy axis comes out as c. Spins at right angles to it, along a, cost 0.0161 meV per magnetic atom more, so K = 0.074 MJ/m³, to within about 0.088 from the k-points and how they are summed. K is too near its error, so which direction is easier isn't settled.", "In meV per magnetic atom, the energy along a less that along c is made of +0.051 from spin–orbit coupling in second variation with smearing, +0.018 from removing the smearing and −0.053 from the dipolar fields between the atoms (without a sample's shape). Half the change in each element's spin–orbit energy is Fe +0.136, Sn −0.072, Ge −0.022. That splits what two elements cause together equally between them, and would add up to the first part if second order were exact.", "Orbital moments are means over a site's atoms, projected on orthogonalised (Löwdin) atomic orbitals, in second variation, and positive where parallel to the atom's spin.", "The anisotropy field 2|K|/M would be 0.230 T and the hardness 0.38, but no field, magnetic hardness or energy product is given as a value, since K's sign isn't settled.", "The dipolar part is summed over the spin density of the run without spin–orbit coupling. It leaves out each atom's field on itself, taking an atom to be all the points that lie nearest to it. With touching spheres as the atoms, it would be −0.052 meV per magnetic atom, in place of −0.053.", "In its projected form, r²SCAN sees the spin density only along the direction that is being tested, so a tilt of the spins away from that direction has no exchange field. Symmetry lets the spins cant when they lie along some of these directions. The projected form leaves out the energy of that canting, which can exceed the whole anisotropy, and reverse its sign.", "The finest k-mesh has 13,824 points. The directions' energies are summed on it by tetrahedra, which have no smearing but converge more slowly with the k-mesh. The density, the spin and orbital moments and the elements' shares have a Gaussian smearing of 0.1 eV. The PAW data and the cutoff, of 561 eV, are the defaults of the DFT code."]}, "run_times": {"this_property": ["r²SCAN single point (6 atoms, 8×8×8 k-mesh, spin-polarised): 10 s on 4 vCPUs (Intel Xeon).", "NumPy and SciPy, dipolar sum over the spin density: 3 s on 4 vCPUs (Intel Xeon).", "r²SCAN single point with force-theorem magnetic anisotropy, continued from the converged state, 2 runs (6 atoms, 8×8×8 k-mesh, spin-polarised): 88 s (16×16×16 k-mesh for the non-self-consistent bands) and 2.5 min (24×24×24 k-mesh for the non-self-consistent bands) on 4 vCPUs (Intel Xeon).", "Together these used 17 vCPU-minutes."]}}